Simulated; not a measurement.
{"formula": "Na3CeNp2N6", "space_group": "C2/m", "property": "electric field gradients and quadrupole couplings", "method": {"name": "r²SCAN", "program": "dft", "known_error": "In our tests on 74 crystals, none a known magnet or with a U, 83 quadrupole couplings lay typically 10% from the measured ones, but small ones can be far off, and in four salts with nearly degenerate d orbitals Fe's Mössbauer splittings were mostly 1.6 to 3 times too large."}, "notes": ["The gradients are for atoms at rest. Vzz is the tensor's principal value of largest size. A coupling is the size of eQVzz/h, for the isotope's tabulated quadrupole moment Q (Stone, IAEA, INDC(NDS)-0833, 2021). A site's number counts its element's sites in the structure's order.", "Spin–orbit coupling is left out, which can move the gradients at and beside Ce and Np. In our tests it moved some heavy elements' by next to nothing, and Bi's in Bi₂Se₃ by over half.", "The gradients are those of the magnetic state, whose order, uneven filling of the orbitals or slight distortion can give a site a gradient or an asymmetry that the structure's symmetry forbids. Where it makes a site's atoms differ, the largest is given. An NQR line leaves out the hyperfine field of that order, which would split it.", "The remaining notes are on the crystal's structure and ground state.", "r²SCAN leaves the 4f electron of trivalent Ce at the Fermi level, which can make an insulator a metal. A partly filled 4f shell has several states in r²SCAN, and a calculation can end in one that is up to 0.1 eV per atom above the lowest.", "A partly filled 5f shell has several states in r²SCAN, and a calculation can end in one that is up to 0.1 eV per atom above the lowest, with another gap and another ranking of the magnetic orders. In our tests, r²SCAN's volumes for metals with moments on uranium, plutonium or americium ran from 6% too small to 15% too large.", "The ground state's moments on neptunium are the spins alone, without the orbital moments that spin–orbit coupling brings. The real moments on neptunium, and their order, may be quite different, and in many such metals they vanish.", "DFT can miss strong correlation in the 5f bands of neptunium, so the real states at the Fermi level may be quite different.", "r²SCAN can give a metal moments that are too large, or that the real one lacks, and can choose the wrong order."], "caution": "Some of these results are doubtful; see the notes after them.", "values": {"sites": {"Na1": {"Vzz_1e21_V_per_m2": 0.93, "asymmetry": 0.59, "Vzz_axis": "at 75° to its shortest bond (to N)", "isotope": "23Na", "quadrupole_coupling_size_MHz": 2.34, "highest_NQR_line_MHz": 1.24}, "Na2": {"Vzz_1e21_V_per_m2": -0.63, "asymmetry": 0.05, "Vzz_axis": "at 40° to its shortest bond (to N)", "isotope": "23Na", "quadrupole_coupling_size_MHz": 1.59, "highest_NQR_line_MHz": 0.795}, "Ce": {"Vzz_1e21_V_per_m2": null}, "Np": {"Vzz_1e21_V_per_m2": null}, "N1": {"Vzz_1e21_V_per_m2": -1.44, "asymmetry": 0.75, "isotope": "14N", "quadrupole_coupling_size_MHz": 0.71, "highest_NQR_line_MHz": 0.665}, "N2": {"Vzz_1e21_V_per_m2": 0.82, "asymmetry": 0.35, "isotope": "14N", "quadrupole_coupling_size_MHz": 0.407, "highest_NQR_line_MHz": 0.341}, "N3": {"Vzz_1e21_V_per_m2": 1.31, "asymmetry": 0.32, "isotope": "14N", "quadrupole_coupling_size_MHz": 0.647, "highest_NQR_line_MHz": 0.536}}}, "structure": {"cell": {"a": 14.776, "b": 3.573, "c": 7.006, "beta": 102.83}, "sites": [["Na", "2a", 0, 0, 0], ["Na", "4i", 0.329, 0, 0.6608], ["Ce", "2c", 0, 0, 0.5], ["Np", "4i", 0.3315, 0, 0.1674], ["N", "4i", 0.1559, 0, 0.6228], ["N", "4i", 0.1891, 0, 0.0609], ["N", "4i", 0.4722, 0, 0.2584]], "relaxed_in": "r²SCAN", "starting_structure": "a calculated one from the Alexandria database"}, "ground_state": {"method": "r²SCAN", "program": "dft", "energy_above_hull_meV_per_atom": 6, "magnetic_order": "antiferromagnetic"}, "notes_on_the_results": {"notes": ["In 10²¹ V/m², Vzz comes out as +31.7 (asymmetry 0.98) at Ce and +72.2 (asymmetry 0.14) at Np. That isn't given as a value, since the f shell may be partly filled, and this calculation can't be relied on for which of its orbitals are filled.", "At N1, N2 and N3, a coarser mesh of k-points may change the gradient by up to a quarter, or by 0.04 × 10²¹ V/m² where it is small.", "Where the asymmetry is near 1, Vzz's sign and axis say little."]}, "run_times": {"this_property": ["r²SCAN single point with electric field gradients, 2 runs (24 atoms, spin-polarised): 4.5 min (252 k-points) and 6.2 min (486 k-points) on 16 vCPUs (Intel Xeon)."]}}